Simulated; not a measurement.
{"formula": "Rb4LaNd3Se8", "space_group": "R-3m", "property": "effective masses", "method": {"name": "r²SCAN+rVV10 without spin–orbit coupling or phonons, as the bare bands' conductivity masses, averaged over each edge's carriers at 300 K", "program": "Our DFT code and BoltzTraP2 26.3.1", "known_error": "We have no test with 4f electrons in the core, and in our tests against HSE06 with spin–orbit coupling, r²SCAN's mean masses were 8% off for the electrons of 12 semiconductors and 13% off for the holes of nine, which were mostly too light."}, "notes": ["A carrier's mass is the harmonic mean over directions.", "The distance to the next band is the least at one k-point, among the states within 0.1 eV of the edge.", "Real 4f levels, which are left out, can lie within the gap, and then take the place of a band edge.", "Spin–orbit coupling splits a degenerate valence top, and can make the holes' density-of-states mass lighter.", "The calculated cell is nearly 4 copies of a smaller one. That folds the bands, so the next band can be the same one, brought from another wavevector.", "The remaining notes are on the crystal's structure and ground state.", "Nd is calculated as trivalent, with its 4f electrons held in the core, so their moment and levels are left out. Its PAW file is pslibrary's, regenerated with an added f projector that was set by agreement with VASP.", "The gap in r²SCAN+rVV10 is usually too narrow, but the 4f levels that are left out, above all Pr's and Tb's, can really lie inside a wide gap, and make the real one narrower still."], "values": {"electron_mass_mₑ": 0.61, "electron_masses_by_direction_mₑ": {"in the ab plane": 0.55, "along c": 0.75}, "electron_density_of_states_mass_mₑ": 1.1, "effective_density_of_conduction_states_at_300_K_per_cm3": 3e+19, "distance_to_the_next_conduction_band_eV": 0.0, "hole_mass_mₑ": 0.83, "hole_masses_by_direction_mₑ": {"in the ab plane": 0.61, "along c": 3.2}, "hole_density_of_states_mass_mₑ": 1.6, "effective_density_of_valence_states_at_300_K_per_cm3": 5.1e+19, "distance_to_the_next_valence_band_eV": 0.0}, "structure": {"cell": {"a": 8.722, "c": 23.721}, "sites": [["Rb", "3a", 0, 0, 0], ["Rb", "9e", 0.5, 0, 0], ["La", "3b", 0, 0, 0.5], ["Nd", "9d", 0.5, 0, 0.5], ["Se", "6c", 0, 0, 0.2344], ["Se", "18h", 0.1648, 0.8352, 0.0986]], "relaxed_in": "r²SCAN+rVV10", "starting_structure": "a calculated one from the Alexandria database"}, "ground_state": {"method": "r²SCAN+rVV10", "program": "our DFT code", "energy_above_hull_meV_per_atom": 1, "magnetic_order_without_4f_moments": "none"}, "notes_on_the_results": {"notes": ["Two bands meet at the conduction bottom, to within 5 meV.", "Two bands meet at the valence top, to within 5 meV."]}, "run_times": {"this_property": ["Our DFT code, r²SCAN+rVV10 single point with band energies, 6 runs (16 atoms, 25 k-points): from 11 s (bands at 17 k-points) to 1.8 min (bands at 320 k-points) on 16 vCPUs (Intel Xeon), summing to 5.7 min.", "BoltzTraP2, band interpolation and Boltzmann transport (16 atoms, 8 bands, 505 irreducible k-points): 15 s on 4 vCPUs (AMD EPYC).", "Together these used 92 vCPU-minutes."]}}